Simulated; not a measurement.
{"formula": "InTa2S4", "space_group": "Imm2", "property": "orbital make-up of the electronic states", "method": {"name": "r²SCAN, with Löwdin's projections of the states", "program": "our DFT code", "known_error": "In our tests on 61 crystals, our DFT code and VASP agreed within 0.05 eV on a centre and 1 point on a share nine times in ten, but another choice of orbitals often changes a share by 10 to 60% of itself, and typically moves a centre by 0.1 eV, or by 0.3 for an early metal's d and 0.7 for a metal's p."}, "notes": ["Our DFT code projects the states on free atoms' orbitals, made orthogonal by Löwdin's method, and our own script averages over energy, so counts and shares are approximate.", "A shell's centre is the mean energy of the middle 80% of its filled states, over all its element's atoms, and its marks are the means around their 10% and 90% points. Its count includes its share of the bonds, so a formally empty shell has one too.", "Energies are from the Fermi level, and states are counted down to −17 eV. A shell may have gaps between its marks, so its centre is a mean and needn't be a level. Weight in a distant band can pull a mark far out, and the centre too.", "Densities of states are of both spins, and are converged to about 5%, except beside narrow peaks and in dips. Those at the Fermi level are averaged over about 0.1 eV, so beside a steep edge they take in its tail.", "The rest of the states lies in shells that aren't named, such as most elements' outer s, or in no orbital, as between the atoms. Most metals' empty p shells aren't projected on, so their neighbours' counts and shares take in part of that weight.", "These states are calculated without spin–orbit coupling, which would split In 5p and Ta 5d."], "structure": {"cell": {"a": 3.349, "b": 15.985, "c": 5.794}, "sites": [["In", "2a", 0, 0, 0], ["Ta", "4d", 0, 0.2505, 0.0315], ["S", "4d", 0, 0.153, 0.698], ["S", "4d", 0, 0.3464, 0.6982]], "relaxed_in": "r²SCAN", "starting_structure": "a calculated one from the Materials Project"}, "values": {"filled_shells": {"In 5s": {"electrons_per_atom": 1.7, "centre_eV": -3.6, "lower_mark_eV": -6.8, "upper_mark_eV": -1.2}, "In 5p": {"electrons_per_atom": 1.1, "centre_eV": null, "lower_mark_eV": null, "upper_mark_eV": -1.4}, "Ta 5d": {"electrons_per_atom": 3.9, "centre_eV": null, "lower_mark_eV": null, "upper_mark_eV": -0.3}, "S 3p": {"electrons_per_atom": 4.5, "centre_eV": -3.78, "lower_mark_eV": -6.0, "upper_mark_eV": -1.9}}, "states_at_the_fermi_level_per_eV_per_atom": 0.32, "mean_states_per_eV_per_atom_in_ranges_from_the_fermi_level": {"−1.5 to 0 eV": 0.4, "−0.3 to 0 eV": 0.43, "0 to 0.3 eV": 0.25, "0 to 1.5 eV": 0.14}, "shares_at_the_fermi_level_percent": {"Ta 5d": 75, "S 3p": 16, "In 5p": 3, "In 5s": 1, "the rest": 5}, "states_at_the_fermi_level_per_eV_per_atom_of_its_element": {"In 5s": 0.025, "In 5p": 0.061, "Ta 5d": 0.83, "S 3p": 0.089}}, "ground_state": {"method": "r²SCAN", "program": "our DFT code", "energy_above_hull_meV_per_atom": 1, "magnetic_order": "none"}, "notes_on_the_results": {"notes": ["Part of In 5p lies far down, among the s bands, which pull its lower mark down to −13.7 eV, and can pull its centre too, which comes out at −5.25 eV, so neither is given as a value.", "Part of Ta 5d lies far down, among the s bands, which pull its lower mark down to −9.7 eV, and can pull its centre too, which comes out at −3.21 eV, so neither is given as a value.", "Within 1.5 eV of the Fermi level the density of states, per eV and atom and averaged over about 0.1 eV, is highest (0.82) at −0.40 eV. It stays above half of that from −0.68 to −0.12 eV. Within 1.5 eV of the Fermi level it is lowest (0.068) at +1.45 eV."]}, "run_times": {"this_property": ["Our DFT code, r²SCAN single point with density of states (7 atoms, 11×11×11 k-mesh, 20×20×20 k-mesh for the density of states): 1.8 min on 16 vCPUs (AMD EPYC)."]}}